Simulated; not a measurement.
{"formula": "Mg2SnGeN4", "space_group": "Pmn2_1", "property": "point defect", "of": {"defect": "Ge vacancy"}, "method": {"name": "HSE06 supercell at one k-point, with the atoms held where r²SCAN left them after a search in PBEsol, and corrected for its size", "program": "VASP 6.6.1, with our DFT code for the band gap and the permittivities, and pydefect 0.10.1 for the correction", "known_error": "This sort of defect wasn't checked systematically, but donors' levels deeper than 0.1 eV were 0.3 eV from measured ones on average, and anion vacancies' 0.5 eV."}, "notes": ["Charges from +4 to −4 were calculated, in a supercell of 64 atoms whose images lie 10.3 Å apart. There, at one mean-value k-point, away from Γ, VASP relaxed 70 defect structures with PBEsol, and then, with r²SCAN, the best at each charge that the defect held. A relaxation stops, often at its first step in the second functional, once it is predicted to gain under 4 meV more in the first or 8 meV in the second, and that gain is counted. One that runs out of steps may have up to 50 meV left. The size correction (after Kumagai and Oba) uses a static permittivity of 7.9 to 9.9 by axis.", "VASP then ran HSE06 on seven of the defect's structures and on the perfect cell, with the atoms held. Those are the states that were stable in r²SCAN or might become so, and the hybrid hasn't tested any other charge. The valence-band top is the perfect cell's highest level, moved by r²SCAN's step from its k-point to the true top, and the gap of 2.7 eV is HSE06's by our DFT code. These values leave out spin–orbit coupling, which hardly changes the ground state's gap.", "The remaining notes are on the crystal's structure and ground state.", "The gap in r²SCAN is typically 20 to 30% too narrow, by our tests."], "caution": "Some of these results are doubtful; see the notes after them.", "structure": {"cell": {"a": 6.532, "b": 5.856, "c": 5.329}, "sites": [["Mg", "4b", 0.249, 0.1658, 0], ["Sn", "2a", 0, 0.3462, 0.4962], ["Ge", "2a", 0, 0.6665, 0.9935], ["N", "2a", 0, 0.364, 0.1066], ["N", "2a", 0, 0.6693, 0.6445], ["N", "4b", 0.2337, 0.824, 0.1063]], "relaxed_in": "r²SCAN", "starting_structure": "a calculated one from the Alexandria database"}, "values": {"host_band_gap_eV": 2.73, "stable_charges": [4, 3, 2, 1, 0], "transition_levels": [{"charges": "+4/+3", "above_valence_band_eV": 0.17, "below_conduction_band_eV": 2.56}, {"charges": "+3/+2", "above_valence_band_eV": 0.37, "below_conduction_band_eV": 2.36}, {"charges": "+2/+1", "above_valence_band_eV": 1.37, "below_conduction_band_eV": 1.36}, {"charges": "+1/0", "above_valence_band_eV": 1.71, "below_conduction_band_eV": 1.02}]}, "ground_state": {"method": "r²SCAN", "program": "our DFT code", "energy_above_hull_meV_per_atom": 19, "magnetic_order": "none"}, "notes_on_the_results": {"notes": ["As the Fermi level rises through the gap, the defect's charge goes from +4 to +3, then +2, then +1, then 0. (+4/+3) lies 0.17 eV above the valence-band top and 2.56 eV below the conduction-band bottom. (+3/+2) lies 0.37 eV above the valence-band top and 2.36 eV below the conduction-band bottom. (+2/+1) lies 1.37 eV above the valence-band top and 1.36 eV below the conduction-band bottom. (+1/0) lies 1.71 eV above the valence-band top and 1.02 eV below the conduction-band bottom. No negative state was found to be stable in the gap (though the crossing (0/−2) lies only 0.15 eV inside the conduction band).", "Counting from the valence-band top, the study from r²SCAN's energies, in the same gap, has (+4/+3) at 0.08 eV; (+3/+2) at 0.37 eV; (+2/+1) at 1.42 eV; (+1/0) at 1.75 eV.", "At a charge of 0, one N atom nearby moves 2.1 Å, into the empty site, and then has 2 N at 1.29 to 1.38 Å, while one other N atom moves 1.8 Å towards the site, and 4 atoms have between them formed 3 N–N bonds of 1.29 to 1.40 Å. At a charge of +1, with one unpaired electron and 52% of the atoms' spin on one N, one N atom nearby moves 2.4 Å, into the empty site, and then has 3 N at 1.41 Å. At a charge of +2, one N atom nearby moves 2.5 Å, into the empty site, and then has 3 N at 1.36 to 1.39 Å. At a charge of +3, with one unpaired electron and 37% of the atoms' spin on one Sn, one N atom nearby moves 2.5 Å, into the empty site, and then has 3 N at 1.36 to 1.39 Å. At a charge of +4, one N atom nearby moves 2.5 Å, into the empty site, and then has 3 N at 1.35 to 1.40 Å.", "At a charge of −2, HSE06 leaves a force of 2.1 eV/Å, net of any in the perfect cell, on an atom of a localised state that misses being stable by 0.31 eV, so that state might gain up to some tenths of an eV by relaxing.", "At a charge of −2 or above, the vacancy's holes can bond the anions around it in many ways. So further starting structures brought those anions together, or moved one towards the empty site. The most promising new structures, if any, were also relaxed in r²SCAN, and count where it finds them clearly lower. A still lower one isn't ruled out. That near the valence-band top, and at so high a charge, (+4/+3) may not lie in the gap at all, given the error of the correction for the cell's size.", "At a charge of +1, +2, +3 and +4 it has in effect become N on Ge's site beside a vacancy of N. No barrier to that change was calculated, so a plain vacancy may persist, with other levels. Only the nearest neighbours are listed, so longer bonds may be left out.", "The charge +3 is stable by only 0.10 eV, which is within this method's error, so it may not be stable at all. In the study in r²SCAN, the last hole at a charge of +4 is bound hardly more deeply, if at all, than one that traps itself in the perfect crystal, which gains perhaps 0.19 eV with its self-interaction avoided. So it may belong or pass to the host, and that charge may not be stable. HSE06 often makes so wide a gap too narrow, by a few tenths of an eV or, in the widest, by over 2 eV, so levels may lie further from one edge or both than is given, and one just inside the true gap may be missed."]}, "run_times": {"this_property": ["Our DFT code, r²SCAN single point (16 atoms, 48 k-points): 11 s on 4 vCPUs (AMD EPYC).", "Our DFT code, HSE06 single point with band energies (16 atoms, 54 k-points, bands at 2 k-points): 1.7 min on 16 vCPUs (AMD EPYC).", "Our DFT code, r²SCAN single point with band energies (16 atoms, 108 k-points, bands at 4 k-points): 14 s on 4 vCPUs (AMD EPYC).", "Our DFT code, r²SCAN DFPT Γ-point phonons, permittivity and Born charges with their ground state (16 atoms, 72 k-points, further k-points of its own for the field's response): 74 s on 16 vCPUs (AMD EPYC).", "pydefect, finite-size charge corrections, 72 runs: 2 to 4 s each on 4 vCPUs, summing to 2.8 min.", "Its runs, timed or not, include those on the perfect crystal, and the semilocal search for the defect's structures."]}}